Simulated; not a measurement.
{"formula": "C14H8Cl2N2O4", "space_group": "P-1", "property": "effective masses", "method": {"name": "r²SCAN+rVV10 without spin–orbit coupling or phonons, as the bare bands' conductivity masses, averaged over each edge's carriers at 300 K", "program": "The DFT code and BoltzTraP2 26.3.1"}, "notes": ["A carrier's mass is the harmonic mean over directions.", "The distance to the next band is the least at one k-point, among the states within 0.1 eV of the edge.", "A density-of-states mass gives the effective density of states at 300 K, and can lie under the conductivity mass where a band isn't parabolic.", "Values are capped at 50 mₑ. A heavier mass is only rough, and the interpolation's noise can make it far too light.", "Coordinates of k are in the reciprocal axes of the conventional cell."], "caution": "The crystal's structure or ground state is in some doubt; see the notes after the results.", "structure": {"cell": {"a": 3.697, "b": 7.829, "c": 22.041, "alpha": 93.66, "beta": 96.64, "gamma": 91.14}, "sites": [["C", "2i", 0.0216, 0.047, 0.4385], ["C", "2i", 0.033, 0.945, 0.9374], ["C", "2i", 0.1165, 0.5988, 0.7712], ["C", "2i", 0.1359, 0.1685, 0.0245], ["C", "2i", 0.1448, 0.8395, 0.5194], ["C", "2i", 0.1731, 0.882, 0.461], ["C", "2i", 0.1693, 0.1197, 0.9649], ["C", "2i", 0.1844, 0.4607, 0.8058], ["C", "2i", 0.1801, 0.5924, 0.7091], ["C", "2i", 0.3208, 0.3107, 0.779], ["C", "2i", 0.3183, 0.4486, 0.6823], ["C", "2i", 0.4205, 0.9705, 0.2765], ["C", "2i", 0.3929, 0.3054, 0.7167], ["C", "2i", 0.4992, 0.9669, 0.2154], ["H", "2i", 0.0111, 0.713, 0.7925], ["H", "2i", 0.1329, 0.4646, 0.8533], ["H", "2i", 0.1188, 0.7007, 0.6817], ["H", "2i", 0.3157, 0.0839, 0.2983], ["H", "2i", 0.317, 0.1738, 0.8846], ["H", "2i", 0.3469, 0.8315, 0.3805], ["H", "2i", 0.37, 0.4419, 0.635], ["H", "2i", 0.4583, 0.0778, 0.1887], ["O", "2i", 0.045, 0.0753, 0.385], ["O", "2i", 0.0732, 0.909, 0.8837], ["O", "2i", 0.3314, 0.784, 0.4225], ["O", "2i", 0.3216, 0.2196, 0.9295], ["N", "2i", 0.3804, 0.1712, 0.812], ["N", "2i", 0.4686, 0.8369, 0.3095], ["Cl", "2i", 0.2885, 0.3664, 0.0556], ["Cl", "2i", 0.3102, 0.6517, 0.5452]], "relaxed_in": "r²SCAN+rVV10", "starting_structure": "a measured one from the Crystallography Open Database"}, "values": {"electron_mass_mₑ": 33, "electron_masses_by_direction_mₑ": {"along a": 12, "at 2° from b": "over 50", "normal to the ab plane": "over 50"}, "electron_density_of_states_mass_mₑ": 13, "effective_density_of_conduction_states_at_300_K_per_cm3": 1.2e+21, "conduction_bottom_at": "near k = (0.12, 0.01, 0.38)", "distance_to_the_next_conduction_band_eV": 0.05, "hole_mass_mₑ": 4.8, "hole_masses_by_direction_mₑ": {"at 3° from b": 2.1, "along a": 7.1, "normal to the ab plane": "over 50"}, "hole_density_of_states_mass_mₑ": 5.8, "effective_density_of_valence_states_at_300_K_per_cm3": 3.5e+20, "valence_top_at": "near k = (−0.31, 0.5, 0.47)", "distance_to_the_next_valence_band_eV": 0.03}, "ground_state": {"method": "r²SCAN+rVV10", "program": "dft", "energy_above_hull_meV_per_atom": 333, "magnetic_order": "none"}, "notes_on_the_results": {"notes": ["Electrons, whose edge lies at a point near k = (0.12, 0.01, 0.38): 12.0 mₑ along a, 150 at 2° from b and 8600 normal to the ab plane, with a harmonic mean of 33.3. Their density-of-states mass, with all bands and valleys, is 13.2 mₑ. At the edge's own wavevector, the next band lies 0.08 eV higher. Among the states within 0.1 eV of the edge, that vertical distance falls to about 0.05 eV.", "Holes, whose edge lies at a point near k = (−0.31, 0.5, 0.47): 2.07 mₑ at 3° from b, 7.12 along a and 55000 normal to the ab plane, with a harmonic mean of 4.81. Their density-of-states mass, with all bands and valleys, is 5.83 mₑ. At the edge's own wavevector, the next band lies 0.07 eV lower. Among the states within 0.1 eV of the edge, that vertical distance falls to about 0.03 eV.", "The remaining notes are on the crystal's structure and ground state.", "In our tests on crystals of molecules, so narrow a gap in r²SCAN+rVV10 was typically 25 to 40% narrower than HSE06's, which may itself be too narrow."], "on_the_method": {"known_error": "We have no test on crystals of molecules or on bands as narrow as its electrons' and holes', whose masses depend strongly on the functional, and whose real carriers often hop as small polarons."}}, "run_times": {"this_property": ["r²SCAN+rVV10 single point with band energies, 5 runs (60 atoms, 18 k-points): from 21 s (bands at 2 k-points) to 3.5 min (bands at 320 k-points) on 16 vCPUs, summing to 6.6 min.", "BoltzTraP2, band interpolation and Boltzmann transport (60 atoms, 4 bands, 296 irreducible k-points): 2 s on 4 vCPUs (AMD EPYC).", "Together these used 1.8 vCPU-hours."]}}